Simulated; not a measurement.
{"formula": "NdSBr", "space_group": "P2_1/c", "property": "orbital make-up of the electronic states", "method": {"name": "r²SCAN+rVV10, with Löwdin's projections of the states", "program": "our DFT code", "known_error": "In our tests on 61 crystals, our DFT code and VASP agreed within 0.05 eV on a centre and 1 point on a share nine times in ten, but another choice of orbitals often changes a share by 10 to 60% of itself, and typically moves a centre by 0.1 eV, or by 0.3 for an early metal's d and 0.7 for a metal's p."}, "notes": ["Our DFT code projects the states on free atoms' orbitals, made orthogonal by Löwdin's method, and our own script averages over energy, so counts and shares are approximate.", "A shell's centre is the mean energy of the middle 80% of its filled states, over all its element's atoms, and its marks are the means around their 10% and 90% points. Its count includes its share of the bonds, so a formally empty shell has one too.", "Energies are from the valence-band top, and states are counted down to −17 eV. A shell may have gaps between its marks, so its centre is a mean and needn't be a level. Weight in a distant band can pull a mark far out, and the centre too.", "The shares of the highest filled and the lowest empty state are means over any states that are degenerate with them. Those within 0.3 eV can differ, since a flatter band nearby can outweigh that state.", "The rest of the states lies in shells that aren't named, such as most elements' outer s, or in no orbital, as between the atoms. Most metals' empty p shells aren't projected on, so their neighbours' counts and shares take in part of that weight.", "The d shell of Nd is wide enough to take in part of the neighbours' states, so its weight in the filled states can be too high.", "These states are calculated without spin–orbit coupling, which would split Br 4p.", "The remaining notes are on the crystal's structure and ground state.", "Nd is calculated as trivalent, with its 4f electrons held in the core, so their moment and levels are left out. Its PAW file is pslibrary's, regenerated with an added f projector that was set by agreement with VASP.", "The gap in r²SCAN+rVV10 is usually too narrow, but the 4f levels that are left out, above all Pr's and Tb's, can really lie inside a wide gap, and make the real one narrower still."], "values": {"filled_shells": {"Nd 5d": {"electrons_per_atom": 1.7, "centre_eV": null, "lower_mark_eV": null, "upper_mark_eV": -0.9}, "S 3p": {"electrons_per_atom": 4.7, "centre_eV": -1.5, "lower_mark_eV": -2.9, "upper_mark_eV": -0.4}, "Br 4p": {"electrons_per_atom": 5.4, "centre_eV": -2.36, "lower_mark_eV": -3.5, "upper_mark_eV": -1.1}}, "shares_within_0.3_eV_of_the_valence_band_top_percent": {"S 3p": 83, "Nd 5d": 9, "Br 4p": 5, "the rest": 2}, "shares_within_0.3_eV_of_the_conduction_band_bottom_percent": {"Nd 5d": 86, "S 3p": 4, "Br 4p": 3, "the rest": 7}, "shares_of_the_highest_filled_state_percent": {"S 3p": 85, "Nd 5d": 9, "Br 4p": 5, "the rest": 2}, "shares_of_the_lowest_empty_state_percent": {"Nd 5d": 89, "Br 4p": 2, "S 3p": 2, "the rest": 7}}, "structure": {"cell": {"a": 6.948, "b": 7.085, "c": 6.921, "beta": 99.15}, "sites": [["Nd", "4e", 0.1824, 0.036, 0.289], ["S", "4e", 0.0553, 0.7402, 0.5076], ["Br", "4e", 0.4137, 0.1126, 0.7154]], "relaxed_in": "r²SCAN+rVV10", "starting_structure": "a measured one from the Crystallography Open Database"}, "ground_state": {"method": "r²SCAN+rVV10", "program": "our DFT code", "energy_above_hull_meV_per_atom": 0, "magnetic_order_without_4f_moments": "none"}, "notes_on_the_results": {"notes": ["Part of Nd 5d lies far down, among the s bands, which pull its lower mark down to −10.9 eV, and can pull its centre too, which comes out at −2.99 eV, so neither is given as a value."]}, "run_times": {"this_property": ["Our DFT code, r²SCAN+rVV10 single point with density of states (12 atoms, 4×4×4 k-mesh, 8×8×8 k-mesh for the density of states): 31 s on 16 vCPUs (AMD EPYC)."]}}